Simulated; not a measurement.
{"material": "amorphous Ti₄₉W₃₃Zr₁₈", "family": "amorphous metals", "design": {"base": "Ti", "second": "Zr", "second_percent": 18, "third": "W", "third_percent": 33, "fourth": null, "fourth_percent": 0}, "nominal_atomic_percent": {"Ti": 49.0, "W": 33.0, "Zr": 18.0}, "method": "One cell of this glass, which learned potentials quenched from the melt and DFT then relaxed. One cell's values scatter about the glass's. So fast a quench leaves more disorder than a real glass has, and the composition may really crystallise or unmix. VASP then calculated the cells in r²SCAN at one k-point, without spin. A cell counts as relaxed if no force is over 0.15 eV/Å. For the moduli, our DFT code relaxed the atoms of this cell further, to a tolerance of 0.01 eV/Å, in r²SCAN at one k-point, at VASP's volume and with spin treated as in VASP. No atom moved by more than 0.02 Å. Our DFT code then relaxed the atoms again under each of six strains, at ±1%. A cell gives no moduli if an atom then moves by over 0.15 Å. One k-point is coarse for a metal, so a finer mesh could move the moduli either way. The moduli are Voigt's averages, an upper bound. Neighbours are counted within the mean of their solid-angle shells, and their means are over the atoms. The mean bond length averages each kind of bond's median. The formation energy is from the elements' crystals and molecules, whose runs had their own cutoff and k-meshes, with no correction.", "check_against_measurements": {"summary": "Against measurements on amorphous metals, this method's mean error, and its root-mean-square error in a change, were: density 3% high and 9% (31 cases); Young's modulus 9% low and 17% (58 cases, and 2 with no value). Over amorphous materials of all sorts, they were 1% high and 2% for 50 bond lengths, and 1% high and 13% for 53 coordination numbers. No formation energy or thermal conductivity was compared. Magnetisations were compared almost only for alloys rich in Fe, Co and Ni. The spins start parallel, so a dilute alloy can keep a moment here and really be no ferromagnet, as Co₄₅Y₅₅ did, with 0.12 T. Moduli for which DFT relaxed the atoms under strain, as here, weren't compared with measurements. In those that were, a learned potential proposed how the atoms shift, which relaxes them less fully, and so gives stiffer values. So this record's method is probably further below measured moduli, on average, than that comparison shows.", "properties": {"density": {"bar": "missed, with an error in a change of 9%, against a bar of 5.5% and 80% for predicting no change", "least_change_taken_as_resolved": "10%"}, "Young's modulus": {"bar": "unchecked", "least_change_taken_as_resolved": "22%"}}}, "atoms_in_the_cell": {"Ti": 49, "W": 33, "Zr": 18}, "density_g_per_cm3": 9.377, "youngs_modulus_gpa": 85.329, "mean_coordination": 12.68, "mean_bond_length_angstrom": 2.953, "formation_energy_ev_per_atom": 0.177, "bulk_modulus_gpa": 141.863, "shear_modulus_gpa": 30.48, "failures": [], "structure_from_the_learned_potential": {"cubic_cell_side_angstrom": 12.155, "positions_angstrom": {"Ti": [[6.025, 10.918, 4.167], [10.836, 5.691, 0.34], [8.602, 11.262, 5.618], [10.14, 3.386, 10.955], [12.067, 1.232, 11.277], [2.565, 8.406, 1.813], [5.812, 4.616, 11.334], [6.571, 11.37, 1.368], [4.049, 5.397, 6.355], [10.517, 4.833, 3.034], [0.643, 5.574, 4.816], [2.651, 0.032, 10.786], [1.972, 11.122, 5.552], [3.287, 0.285, 8.056], [11.713, 9.082, 1.131], [9.491, 10.772, 8.362], [8.795, 9.001, 10.587], [9.492, 2.21, 3.103], [3.847, 2.538, 11.615], [5.418, 8.914, 1.933], [6.499, 7.098, 10.204], [7.344, 6.118, 3.088], [7.892, 8.887, 3.695], [3.273, 4.878, 0.504], [11.445, 8.877, 8.557], [11.0, 6.175, 7.12], [1.328, 4.473, 7.341], [3.881, 1.046, 4.931], [11.169, 0.334, 4.517], [6.477, 1.732, 0.267], [11.384, 0.048, 1.868], [3.989, 10.001, 9.475], [12.139, 8.344, 5.726], [11.714, 2.812, 8.727], [5.635, 4.036, 1.938], [3.347, 2.853, 2.599], [7.526, 2.772, 10.219], [7.69, 0.901, 8.325], [8.746, 5.508, 10.406], [1.8, 9.889, 7.803], [4.089, 0.436, 1.425], [4.356, 10.079, 6.415], [0.112, 7.272, 2.967], [6.338, 9.512, 11.558], [0.254, 12.038, 8.806], [8.262, 1.784, 5.586], [1.462, 9.469, 10.694], [8.902, 9.972, 1.018], [1.551, 11.127, 0.958]], "W": [[9.219, 1.023, 0.49], [1.606, 1.967, 0.919], [2.336, 3.489, 4.928], [9.549, 8.705, 6.186], [11.13, 2.953, 1.094], [6.916, 9.243, 6.186], [6.213, 4.986, 8.647], [11.005, 7.665, 10.84], [6.37, 3.136, 7.014], [5.549, 6.477, 1.119], [10.378, 0.935, 7.115], [2.008, 2.248, 9.438], [11.457, 10.74, 6.42], [9.636, 7.41, 2.126], [11.648, 5.472, 9.611], [8.776, 11.785, 2.96], [10.391, 9.681, 3.739], [0.844, 3.903, 11.288], [3.87, 10.256, 0.144], [3.724, 2.901, 7.17], [8.024, 4.023, 4.389], [9.955, 6.68, 4.658], [0.235, 2.636, 3.403], [3.429, 10.544, 3.182], [8.014, 11.631, 10.887], [1.012, 4.687, 1.998], [5.026, 2.247, 9.344], [5.39, 12.098, 10.653], [5.368, 3.841, 4.665], [1.809, 0.567, 3.311], [0.747, 10.085, 3.44], [7.886, 7.207, 0.276], [9.854, 1.069, 9.711]], "Zr": [[10.926, 3.483, 5.662], [3.972, 7.604, 11.23], [3.435, 5.753, 3.228], [6.721, 10.067, 8.724], [8.333, 4.196, 1.002], [3.317, 4.907, 9.566], [7.334, 6.064, 6.107], [10.989, 10.818, 11.156], [6.482, 1.56, 3.249], [2.536, 8.138, 5.115], [8.676, 7.38, 8.396], [1.232, 6.741, 11.89], [1.079, 1.485, 6.428], [5.244, 7.773, 4.49], [9.04, 3.789, 7.955], [4.872, 7.617, 7.76], [5.839, 0.254, 6.741], [1.658, 7.225, 8.405]]}}, "structure_relaxed_by_dft": {"cubic_cell_side_angstrom": 12.12, "positions_angstrom": {"Ti": [[6.05, 10.852, 4.164], [10.795, 5.75, 0.291], [8.6, 11.176, 5.57], [10.169, 3.42, 10.846], [12.033, 1.23, 11.229], [2.506, 8.406, 1.813], [5.946, 4.562, 11.295], [6.505, 11.269, 1.394], [4.007, 5.429, 6.338], [10.489, 4.845, 2.992], [0.564, 5.573, 4.841], [2.548, 12.068, 10.754], [2.0, 11.19, 5.58], [3.38, 0.285, 8.068], [11.631, 9.027, 1.073], [9.335, 10.744, 8.301], [8.808, 8.945, 10.704], [9.51, 2.181, 3.035], [3.907, 2.436, 11.527], [5.431, 8.825, 1.959], [6.368, 6.928, 9.974], [7.361, 6.098, 3.089], [7.842, 8.85, 3.728], [3.271, 4.733, 0.342], [11.405, 8.917, 8.463], [10.851, 6.172, 7.1], [1.335, 4.546, 7.366], [3.895, 1.173, 4.923], [11.18, 0.391, 4.542], [6.447, 1.612, 0.468], [11.336, 0.036, 1.893], [3.881, 9.891, 9.511], [0.04, 8.323, 5.783], [11.734, 2.832, 8.636], [5.686, 3.828, 1.874], [3.256, 2.86, 2.554], [7.631, 2.54, 10.548], [7.577, 1.032, 8.266], [8.732, 5.525, 10.417], [1.785, 9.959, 7.813], [4.072, 0.454, 1.5], [4.292, 10.008, 6.435], [0.139, 7.29, 2.966], [6.237, 9.483, 11.475], [0.295, 12.045, 8.77], [8.416, 1.735, 5.572], [1.372, 9.369, 10.722], [8.805, 9.928, 1.058], [1.522, 11.118, 1.011]], "W": [[9.188, 1.033, 0.455], [1.576, 1.963, 0.868], [2.347, 3.639, 4.851], [9.527, 8.671, 6.188], [11.119, 2.965, 1.039], [6.921, 9.214, 6.278], [6.202, 4.668, 8.464], [11.178, 7.738, 10.726], [6.273, 3.008, 6.464], [5.484, 6.3, 1.319], [10.376, 0.961, 7.111], [2.09, 2.221, 9.415], [11.438, 10.746, 6.391], [9.561, 7.471, 2.06], [11.569, 5.459, 9.524], [8.743, 11.718, 2.959], [10.4, 9.658, 3.736], [0.844, 3.915, 11.111], [3.807, 10.176, 0.207], [3.767, 2.918, 7.147], [8.081, 4.048, 4.399], [9.933, 6.677, 4.591], [0.23, 2.66, 3.4], [3.457, 10.5, 3.229], [7.963, 11.608, 10.852], [0.966, 4.699, 1.917], [5.24, 2.235, 9.299], [5.309, 12.06, 10.729], [5.191, 4.183, 4.439], [1.798, 0.576, 3.32], [0.786, 10.066, 3.448], [7.611, 7.123, 0.235], [9.791, 1.084, 9.677]], "Zr": [[10.872, 3.526, 5.683], [4.06, 7.497, 11.342], [3.271, 5.806, 3.095], [6.565, 10.096, 8.785], [8.367, 4.2, 1.014], [3.538, 4.929, 9.438], [7.355, 6.078, 6.145], [10.929, 10.845, 11.164], [6.486, 1.568, 3.453], [2.485, 8.117, 5.103], [8.611, 7.502, 8.445], [1.32, 6.649, 11.887], [1.131, 1.582, 6.426], [5.193, 7.689, 4.494], [8.928, 3.729, 8.026], [4.869, 7.586, 7.67], [5.855, 0.158, 6.647], [1.655, 7.255, 8.445]]}}, "run_times": ["tight r²SCAN relaxation in our DFT code, 6 runs (100 atoms): 28 to 123 s each on 16 vCPUs (AMD EPYC, Intel Xeon).", "r²SCAN relaxations in our DFT code at a strain of each sign, 15 runs (100 atoms): 70 to 318 s each on 16 vCPUs (AMD EPYC, Intel Xeon)."]}